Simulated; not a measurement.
{"formula": "Ba(N3)2", "space_group": "P2_1/m", "property": "spin–orbit splittings at the band edges", "method": {"name": "r²SCAN with spin–orbit coupling", "program": "dft", "known_error": "In our tests on 11 semiconductors with no atom heavier than tellurium, r²SCAN's split-off energies were typically 5% under the measured ones (in Carrier and Wei, arXiv:cond-mat/0403409), while its gaps are usually too narrow, and its spin splittings have had only one test against measurement (Sakano et al., arXiv:1205.3005)."}, "notes": ["The bands, and so the gap, were made self-consistent with spin–orbit coupling, with no atom moved.", "The crystal has an inversion, which with time reversal keeps every level twofold, so no band's spins are split.", "The remaining notes are on the crystal's structure and ground state.", "r²SCAN makes azides too stable beside N₂. So an azide can seem stable though the real one would release energy by giving off N₂.", "The gap in r²SCAN is typically 20 to 30% too narrow, by our tests."], "structure": {"cell": {"a": 5.451, "b": 4.389, "c": 9.634, "beta": 99.24}, "sites": [["Ba", "2e", 0.1722, 0.25, 0.2175], ["N", "2e", 0.1386, 0.25, 0.9032], ["N", "2e", 0.3508, 0.25, 0.8922], ["N", "2e", 0.5615, 0.25, 0.8837], ["N", "2e", 0.7088, 0.25, 0.3341], ["N", "2e", 0.7421, 0.25, 0.4575], ["N", "2e", 0.775, 0.25, 0.5811]], "relaxed_in": "r²SCAN", "starting_structure": "a measured one from the Crystallography Open Database"}, "values": {"r²SCAN_gap_without_the_coupling_eV": 4.26, "r²SCAN_gap_with_the_coupling_eV": 4.26, "valence_top_at": "Γ", "conduction_bottom_at": "Γ", "valence_spin_splitting_meV": 0, "valence_spin_splitting_coefficient_α_eV_Å": 0, "conduction_spin_splitting_meV": 0, "conduction_spin_splitting_coefficient_α_eV_Å": 0}, "ground_state": {"method": "r²SCAN", "program": "dft", "energy_above_hull_meV_per_atom": 65, "magnetic_order": "none"}, "notes_on_the_results": {"notes": ["Without the coupling, neither edge is a threefold level that lies clear of the other bands, so no split-off energy is given."]}, "run_times": {"this_property": ["r²SCAN+SOC single point with band energies (14 atoms, 48 k-points, with a search for the band edges): 57 s on 16 vCPUs (AMD EPYC)."]}}